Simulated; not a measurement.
{"formula": "Cs4PrAc3S8", "space_group": "R-3m", "property": "effective masses", "method": {"name": "r²SCAN+rVV10 without spin–orbit coupling or phonons, as the bare bands' conductivity masses, averaged over each edge's carriers at 300 K", "program": "Our DFT code and BoltzTraP2 26.3.1", "known_error": "We have no test with 4f electrons in the core, and in our tests against HSE06 with spin–orbit coupling, r²SCAN's mean masses were 8% off for the electrons of 12 semiconductors and 13% off for the holes of nine, which were mostly too light."}, "notes": ["A carrier's mass is the harmonic mean over directions.", "The distance to the next band is the least at one k-point, among the states within 0.1 eV of the edge.", "Spin–orbit coupling on its heavy atoms can change the masses markedly.", "Real 4f levels, which are left out, can lie within the gap, and then take the place of a band edge.", "The calculated cell is nearly 4 copies of a smaller one. That folds the bands, so the next band can be the same one, brought from another wavevector.", "The remaining notes are on the crystal's structure and ground state.", "Pr is calculated as trivalent, with its 4f electrons held in the core, so their moment and levels are left out. Its PAW file is pslibrary's, regenerated with an added f projector that was set by agreement with VASP.", "The gap in r²SCAN+rVV10 is usually too narrow, but the 4f levels that are left out, above all Pr's and Tb's, can really lie inside a wide gap, and make the real one narrower still.", "The ground state's values with spin–orbit coupling are our DFT code's without it, plus the changes that VASP finds in r²SCAN, since our DFT code can't add it with our PAW files that hold 4f electrons in the core."], "values": {"electron_mass_mₑ": 0.61, "electron_masses_by_direction_mₑ": {"in the ab plane": 0.59, "along c": 0.65}, "electron_density_of_states_mass_mₑ": 0.87, "effective_density_of_conduction_states_at_300_K_per_cm3": 2e+19, "distance_to_the_next_conduction_band_eV": 0.02, "hole_mass_mₑ": 1.9, "hole_masses_by_direction_mₑ": {"in the ab plane": 1.8, "along c": 2.4}, "hole_density_of_states_mass_mₑ": 6.1, "effective_density_of_valence_states_at_300_K_per_cm3": 3.8e+20, "distance_to_the_next_valence_band_eV": 0.0}, "structure": {"cell": {"a": 8.802, "c": 24.184}, "sites": [["Cs", "3a", 0, 0, 0], ["Cs", "9e", 0.5, 0, 0], ["Pr", "3b", 0, 0, 0.5], ["Ac", "9d", 0.5, 0, 0.5], ["S", "6c", 0, 0, 0.2321], ["S", "18h", 0.1624, 0.8376, 0.5641]], "relaxed_in": "r²SCAN+rVV10", "starting_structure": "a calculated one from the Alexandria database"}, "ground_state": {"method": "r²SCAN+rVV10", "program": "our DFT code", "energy_above_hull_meV_per_atom": 6, "magnetic_order_without_4f_moments": "none"}, "run_times": {"this_property": ["Our DFT code, r²SCAN+rVV10 single point with band energies, 6 runs (16 atoms, 25 k-points): from 30 s (bands at 74 k-points) to 1.8 min (bands at 320 k-points) on 16 vCPUs, summing to 5.6 min.", "BoltzTraP2, band interpolation and Boltzmann transport (16 atoms, 12 bands, 425 irreducible k-points): 9 s on 4 vCPUs (AMD EPYC).", "Together these used 90 vCPU-minutes."]}}